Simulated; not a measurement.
{"formula": "CsTl2In3I6", "space_group": "C2/m", "property": "relaxed structure and formation energy", "method": {"name": "r²SCAN+rVV10", "program": "our DFT code"}, "notes": ["A learned potential took the relaxation's first steps, and DFT finished it. No distortion of lower symmetry was looked for, except any that an order of spins or orbitals brings, so the crystal may be unstable against one.", "The values with spin–orbit coupling rest on a further run, with no atom moved. All the others leave it out. In our tests on six compounds, our DFT code and VASP differed by 0.01 eV per atom on average in the coupling's effect on the formation energy.", "The hull is built from a list of measured and predicted phases of these elements, in the same method. Most of those were relaxed by a learned potential and then loosely by DFT, which in a few left the potential's cell as it was.", "Without spin–orbit coupling, which lowers free atoms of Tl, Pb, Bi and Po, the cohesive energy is too high.", "A label such as In1 counts that element's sites, in the structure's order.", "The formation energy is relative to bcc Cs, hcp Tl, fcc In and solid I₂.", "Our list of phases has no other structure of this formula, so none was compared.", "Without spin–orbit coupling, the gap in r²SCAN+rVV10 of a halide of Tl or Pb is typically about 10% too narrow.", "With spin–orbit coupling a gap in r²SCAN+rVV10 is usually too narrow, so it needn't be nearer the real one than the gap without."], "caution": "Some of these results are doubtful; see the notes after them.", "values": {"formation_energy_eV_per_atom": -0.758, "energy_above_hull_meV_per_atom": 45, "cohesive_energy_eV_per_atom": 2.6, "band_gap_eV": 1.84, "gap_is_direct": false, "least_direct_gap_eV": 2.23, "density_g_per_cm3": 5.62, "volume_Å3_per_atom": 40.54, "magnetic_order": "none", "formation_energy_with_spin_orbit_eV_per_atom": -0.72, "band_gap_with_spin_orbit_eV": 1.57, "least_direct_gap_with_spin_orbit_eV": 1.96, "dimensions_of_bonding": 3, "is_polar": false, "nearest_neighbours_Å": {"In–I": 3.16, "Tl–I": 3.29, "Cs–I": 3.71}, "neighbours": {"Cs": "8 I (4 at 3.71, 2 at 4.12 and 2 at 4.31 Å) and 4 In at 4.21 Å", "Tl": "6 I at 3.29 to 3.64 Å [1 more I at 4.25 Å]", "In1": "6 I (2 at 3.39 and 4 at 3.42 Å) [InI₆ octahedron, angles 78 to 102°]", "In2": "5 I (1 at 3.16, 2 at 3.46 and 2 at 3.52 Å) [1 more I at 3.91 Å]", "I1": "3 In (1 at 3.39 and 2 at 3.46 Å), 3 Tl (2 at 3.57 and 1 at 3.64 Å) and 1 Cs at 4.12 Å", "I2": "3 In (1 at 3.16 and 2 at 3.52 Å), 2 Tl at 3.56 Å and 1 Cs at 4.31 Å", "I3": "1 Tl at 3.29 Å, 2 In at 3.42 Å and 2 Cs at 3.71 Å"}, "shortest_distances_of_other_pairs_Å": {"Tl–Tl": 3.94}, "lowest_mixture_of_other_formulas": [{"formula": "InI", "space_group": "Cmcm", "share_of_atoms": 0.5, "formation_energy_eV_per_atom": -0.522, "structure_is_from": "the Materials Project"}, {"formula": "TlI", "space_group": "Cmcm", "share_of_atoms": 0.333, "formation_energy_eV_per_atom": -0.724, "structure_is_from": "the Materials Project"}, {"formula": "CsI", "space_group": "Pm-3m", "share_of_atoms": 0.167, "formation_energy_eV_per_atom": -1.802, "structure_is_from": "the Materials Project"}], "energy_above_that_mixture_meV_per_atom": 45}, "structure": {"cell": {"a": 20.528, "b": 5.329, "c": 8.895, "beta": 90.53}, "sites": [["Cs", "2a", 0, 0, 0], ["Tl", "4i", 0.3148, 0, 0.5666], ["In", "2c", 0, 0, 0.5], ["In", "4i", 0.3446, 0, 0.0701], ["I", "4i", 0.1454, 0, 0.6834], ["I", "4i", 0.1973, 0, 0.1702], ["I", "4i", 0.4607, 0, 0.7234]], "relaxed_in": "r²SCAN+rVV10", "before_relaxation": {"source": "a calculated one from the Alexandria database", "space_group": "C2/m", "cell": {"a": 22.117, "b": 5.083, "c": 10.192, "beta": 102.75}, "sites": [["Cs", "2a", 0, 0, 0], ["Tl", "4i", 0.3307, 0, 0.6611], ["In", "2c", 0, 0, 0.5], ["In", "4i", 0.3337, 0, 0.169], ["I", "4i", 0.1667, 0, 0.5884], ["I", "4i", 0.1763, 0, 0.0907], ["I", "4i", 0.4965, 0, 0.7275]]}}, "notes_on_the_results": {"notes": ["The crystal's relaxation moved far from the starting structure.", "Through its 6 I, Tl shares edges with 4 Tl and 6 In, and corners with 5 In. Through its 6 I, In1 shares edges with 4 Tl and 2 In, and corners with 2 Tl and 4 In (In–I–In 111°). Through its 5 I, In2 shares edges with 4 Tl and 4 In, and corners with 4 Tl and 2 In (In–I–In 111°). That count leaves out Cs.", "No moments survive from a start with parallel spins.", "The band gap is indirect, from a point near k = (0.02, 0.45, −0.5) to Γ. The least direct gap lies at Γ. Here k is in the reciprocal axes of the conventional cell."], "on_the_method": {"known_error": "On compounds with a large volume per atom in our tests, it missed measured formation enthalpies by 0.06 eV per atom and volumes by 1.7% on average. Its competing phases and elements may have used any of our builds. Put on one zero, their energies agreed within 0.13 meV per atom in nine of ten, but about one magnetic run in fifty ended in another state."}}, "run_times": {"relaxation_and_ground_state": ["The learned potential PET-MAD, first guess at the structure, which DFT may not use (12 atoms): 13 s on 4 vCPUs (AMD EPYC).", "Our DFT code, r²SCAN+rVV10 single point, 2 runs (12 atoms): 16 s (15 k-points) and 35 s (25 k-points, spin-polarised) on 4 vCPUs (Intel Xeon).", "Our DFT code, r²SCAN+rVV10 relaxation, 3 runs (12 atoms): from 8 s (25 k-points, 5 steps) to 48 s (25 k-points, 15 steps) on 16 vCPUs, summing to 73 s.", "Our DFT code, r²SCAN+rVV10 single point with band energies, 4 runs (12 atoms, 25 k-points): from 12 s to 21 s (both of those: bands at 30 k-points) on 16 vCPUs (Intel Xeon), summing to 66 s.", "Our DFT code, r²SCAN+rVV10+SOC single point with band energies, 2 runs (12 atoms, 15 k-points): 12 s (bands at 11 k-points) and 19 s (with a search for the band edges over many further k-points) on 16 vCPUs.", "Together these used 50 vCPU-minutes."]}}